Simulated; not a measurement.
{"material": "amorphous SiO₂/largely crystalline HfO₂ with an oxide layer of 75% C and 25% Lu", "family": "dipole layers between amorphous silica and largely crystalline hafnia", "design": {"dopant": "Lu", "codopant": "C", "share": 75}, "added_cations_1e14_per_cm2": {"C": 5.44, "Lu": 1.81}, "method": "Learned potentials made this structure. NEP89 quenched the two films, and PET-MAD relaxed them, and then, with every mass set to 25 u, melted the middle of the stack at 5000 K, held it at 3200 K for 4.5 ps, cooled it to 1400 K in 9 ps and then to 100 K, and relaxed it. r²SCAN at 500 eV (PAW, Γ point, dipole correction) then relaxed it for up to 12 steps, towards 0.12 eV/Å. Atoms tagged 0 stayed where the potentials put them, and those tagged 2 moved as one body. The undoped stacks' and crystalline oxides' values were calculated beforehand in the DFT code, with the same PAW files. A threshold shift is the vacuum step of a blank, which is the same stack with a layer of HfO₂, less this stack's. In trials with C alone, no chain of bonds joined the silica to the hafnia in 12 of 16 cells. The shift of such a cell is that of two separate faces with the oxide between them, and not of a bonded gate stack. About half of the carbon was free CO₂.", "check_against_measurements": "This method missed its check: for six elements, differences between mean shifts were 0.32 V off, where 0.25 was allowed and predicting no change gives 0.44. That supports a large change's direction, and not its size. The other quantities are unchecked. No measured shift was compared for C. No measured shift was compared for Lu.", "limits": "There is no silicon channel, gate metal or fixed charge, and the layer was put at the interface by hand. The potentials have no explicit long-range electrostatics. PET-MAD's energies favour large dipoles more than r²SCAN's do, so it probably exaggerates differences between layers. The slab's free faces can set its gap. The melt's height is fixed by an assumed volume for each oxide, which the added thickness mostly repeats.", "note": "This is one small glass. Its step scatters from glass to glass by 0.6 to 1.2 V, depending on the layer, so only the mean of many is a prediction. A state's shares are as the DFT code divides it among the atoms, and another division would give other shares.", "zero_of_the_shifts": "The blank only adds HfO₂ to HfO₂, which should shift nothing, yet its vacuum step lies 0.26 ± 0.05 V from that of the stack with no layer, for an unknown cause. So the zero of these shifts is unsure by about that much, and those from the blank were mostly more negative than the measured ones.", "threshold_shift_of_all_cells_V": {"mean": -0.466, "standard_error": 0.112, "cells": 119, "mean_from_the_stack_with_no_layer": -0.196}, "r2SCAN": {"vacuum_step_hafnia_less_silica_eV": -2.196, "slab_gap_eV": 3.428, "highest_filled_state_shares": {"Si": 0.0, "O": 0.92, "Hf": 0.01, "C": 0.03, "Lu": 0.04}, "lowest_empty_state_shares": {"Si": 0.0, "O": 0.4, "Hf": 0.6, "C": 0.0, "Lu": 0.0}, "threshold_shift_V": 0.221, "largest_force_left_eV_per_angstrom": 0.081, "dopants": {"C": {"effective_coordination_number": 2.41, "oxygen_bond_angstrom": 1.217, "share_of_its_oxygens_on_Si": 0.07, "share_of_its_oxygens_on_Hf": 0.47}, "Lu": {"effective_coordination_number": 4.57, "oxygen_bond_angstrom": 2.157, "share_of_its_oxygens_on_Si": 0.7, "share_of_its_oxygens_on_Hf": 0.1}}, "Si_O_Si_bridges": 45, "oxygens_on_one_Si": 6, "O_O_bonds": 0}, "structure_from_the_learned_potentials": {"cell_angstrom": [10.5, 10.5, 30.0], "elements": "Si Si O O O Si O Si Si O O Si O O Si O O O O O O Si O O Si Si Si Si O O O Si O O O O Si O Si O O O O O Si O O O Si O O Si O Si O O Si O O O Si O Si O O O O O Si O Si O O O O Hf O Hf O Hf O O Hf O Hf Hf O O Hf O O O Hf O Hf O Hf O O O Hf O Hf O Hf Hf O Hf O O O O O O O O O O O O Hf O O O O Hf Hf O O Hf O O O Hf Hf Hf O Hf O O Hf O O O O C O C O O O O C O O O O C O C O C O Lu Lu O O", "tags": "01101100010001111011011010111101100111011111110010010011101000001100010021211111222212222112121221111122111221211121212122121212122221222111221111111111111111111111111", "positions_angstrom": [[5.265, 9.789, 6.221], [7.478, 5.844, 9.238], [2.981, 6.414, 11.281], [4.364, 3.748, 6.626], [8.547, 5.405, 10.352], [1.798, 5.664, 12.087], [2.082, 4.79, 7.276], [4.171, 7.804, 8.234], [0.012, 1.104, 6.948], [2.006, 0.624, 12.436], [4.382, 6.175, 7.954], [0.307, 8.926, 5.956], [2.952, 1.602, 7.431], [10.286, 9.656, 11.744], [8.983, 9.432, 10.797], [7.715, 4.063, 13.093], [7.132, 6.44, 12.548], [5.263, 8.869, 7.598], [9.443, 3.217, 11.16], [7.557, 8.856, 11.637], [6.665, 4.502, 8.746], [3.618, 7.898, 11.246], [1.779, 2.936, 9.162], [0.81, 10.486, 6.06], [1.247, 9.686, 12.453], [8.231, 9.89, 6.193], [1.608, 7.627, 14.468], [6.571, 7.523, 11.539], [2.569, 4.283, 12.446], [8.309, 0.216, 10.174], [0.596, 0.721, 8.446], [6.573, 5.182, 13.417], [1.238, 6.5, 13.351], [3.448, 6.298, 5.585], [4.139, 8.991, 5.295], [5.05, 7.836, 12.028], [3.372, 0.841, 11.537], [6.79, 2.766, 10.802], [2.056, 1.378, 8.764], [3.132, 7.567, 14.848], [9.368, 8.239, 9.768], [1.084, 9.082, 13.946], [6.538, 6.945, 10.002], [5.157, 4.571, 12.865], [9.914, 4.552, 10.333], [4.013, 2.266, 11.992], [1.498, 8.148, 5.165], [10.365, 4.466, 8.753], [8.057, 2.923, 11.992], [6.758, 9.815, 5.534], [2.825, 8.132, 7.376], [5.819, 3.467, 9.654], [8.307, 6.558, 8.046], [2.994, 7.885, 5.768], [3.982, 8.238, 9.731], [2.843, 0.725, 9.979], [4.056, 3.872, 11.93], [8.932, 0.849, 6.585], [2.353, 8.763, 11.71], [9.318, 9.075, 5.267], [3.603, 5.219, 6.846], [0.397, 2.699, 6.837], [4.455, 2.186, 7.232], [5.073, 0.924, 6.395], [4.562, 4.176, 10.39], [0.556, 5.336, 11.131], [5.297, 2.321, 8.631], [10.45, 8.149, 7.375], [1.056, 3.74, 7.946], [4.641, 10.387, 11.614], [9.045, 8.014, 8.204], [8.076, 9.159, 7.626], [2.14, 5.663, 24.775], [5.65, 9.838, 21.122], [9.135, 5.663, 24.772], [9.016, 8.632, 19.34], [1.608, 7.931, 17.576], [3.954, 6.06, 20.697], [1.954, 7.068, 20.607], [7.394, 0.69, 20.712], [9.128, 2.854, 24.831], [2.134, 0.413, 24.781], [0.386, 1.705, 24.409], [0.39, 0.451, 22.826], [9.102, 3.262, 19.546], [9.142, 9.542, 23.312], [9.14, 0.414, 24.783], [0.385, 3.178, 23.023], [3.887, 6.953, 24.407], [7.914, 1.514, 12.705], [7.334, 7.393, 19.162], [5.637, 8.103, 24.834], [7.4, 5.988, 20.648], [5.633, 0.413, 24.768], [2.298, 8.716, 19.411], [7.395, 0.446, 22.825], [2.138, 4.291, 23.304], [9.113, 4.549, 21.199], [2.228, 4.539, 21.054], [2.058, 1.789, 20.959], [5.742, 3.254, 19.504], [7.441, 9.885, 19.166], [9.132, 4.288, 23.306], [7.373, 5.699, 22.825], [0.394, 5.81, 20.767], [3.881, 0.81, 20.72], [0.279, 4.57, 19.222], [5.63, 4.293, 23.308], [2.14, 2.855, 24.832], [9.337, 7.062, 20.6], [2.137, 8.105, 24.833], [0.66, 4.204, 15.001], [2.152, 9.794, 21.173], [5.67, 1.856, 20.976], [7.392, 8.424, 23.022], [9.156, 1.826, 20.988], [5.632, 5.661, 24.786], [9.107, 9.776, 21.143], [3.875, 0.444, 22.82], [3.942, 7.481, 19.232], [5.638, 9.534, 23.304], [5.63, 2.853, 24.832], [5.664, 7.115, 20.98], [3.888, 8.42, 23.014], [0.384, 9.64, 19.266], [3.882, 1.704, 24.401], [1.957, 3.209, 19.469], [3.884, 3.167, 23.007], [5.584, 4.574, 21.107], [7.386, 6.952, 24.409], [0.39, 8.424, 23.012], [0.392, 5.7, 22.82], [7.38, 3.173, 23.013], [0.359, 0.615, 20.701], [0.39, 6.957, 24.403], [2.139, 9.541, 23.306], [3.891, 5.696, 22.823], [5.665, 8.614, 19.42], [3.851, 10.008, 19.19], [4.108, 5.688, 16.871], [7.383, 1.707, 24.403], [9.142, 8.103, 24.835], [3.854, 2.378, 19.293], [7.433, 4.576, 19.238], [5.671, 3.089, 17.178], [5.729, 9.645, 16.455], [1.751, 2.243, 15.578], [3.654, 5.002, 17.778], [0.334, 2.03, 19.112], [5.54, 8.557, 17.302], [5.822, 0.268, 16.932], [0.504, 7.354, 15.735], [8.968, 1.968, 16.586], [6.306, 5.719, 14.886], [4.339, 4.924, 18.952], [2.586, 4.317, 17.736], [5.363, 2.356, 15.005], [0.499, 7.719, 16.985], [8.883, 0.957, 16.056], [1.225, 3.231, 15.274], [5.751, 9.266, 15.234], [5.518, 2.665, 16.097], [9.87, 7.801, 17.572], [5.025, 7.217, 15.589], [6.652, 0.491, 11.446], [9.067, 3.002, 17.126], [7.415, 2.095, 19.185]]}, "structure_after_r2SCAN": {"cell_angstrom": [10.5, 10.5, 30.0], "elements": "Si Si O O O Si O Si Si O O Si O O Si O O O O O O Si O O Si Si Si Si O O O Si O O O O Si O Si O O O O O Si O O O Si O O Si O Si O O Si O O O Si O Si O O O O O Si O Si O O O O Hf O Hf O Hf O O Hf O Hf Hf O O Hf O O O Hf O Hf O Hf O O O Hf O Hf O Hf Hf O Hf O O O O O O O O O O O O Hf O O O O Hf Hf O O Hf O O O Hf Hf Hf O Hf O O Hf O O O O C O C O O O O C O O O O C O C O C O Lu Lu O O", "tags": "01101100010001111011011010111101100111011111110010010011101000001100010021211111222212222112121221111122111221211121212122121212122221222111221111111111111111111111111", "positions_angstrom": [[5.265, 9.789, 6.221], [7.512, 5.817, 9.246], [2.992, 6.267, 11.226], [4.364, 3.748, 6.626], [8.568, 5.336, 10.362], [1.859, 5.482, 12.066], [2.082, 4.79, 7.276], [4.171, 7.804, 8.234], [0.012, 1.104, 6.948], [2.004, 0.445, 12.453], [4.382, 6.175, 7.954], [0.307, 8.926, 5.956], [2.952, 1.602, 7.431], [10.254, 9.469, 11.874], [8.967, 9.293, 10.883], [7.849, 3.938, 13.01], [7.075, 6.295, 12.613], [5.263, 8.869, 7.598], [9.468, 3.068, 11.06], [7.541, 8.718, 11.704], [6.665, 4.502, 8.746], [3.608, 7.766, 11.234], [1.785, 2.935, 9.163], [0.81, 10.486, 6.06], [1.255, 9.495, 12.502], [8.231, 9.89, 6.193], [1.727, 7.388, 14.486], [6.547, 7.391, 11.599], [2.647, 4.114, 12.429], [8.315, 0.082, 10.242], [0.596, 0.721, 8.446], [6.664, 4.955, 13.436], [1.342, 6.281, 13.37], [3.448, 6.298, 5.585], [4.139, 8.991, 5.295], [5.015, 7.674, 12.057], [3.353, 0.682, 11.53], [6.836, 2.675, 10.75], [2.056, 1.378, 8.764], [3.236, 7.284, 14.918], [9.366, 8.177, 9.781], [1.212, 8.859, 14.0], [6.556, 6.873, 10.046], [5.239, 4.302, 12.953], [9.922, 4.459, 10.327], [4.086, 2.072, 11.983], [1.498, 8.148, 5.165], [10.365, 4.466, 8.753], [8.107, 2.774, 11.92], [6.758, 9.815, 5.534], [2.825, 8.132, 7.376], [5.864, 3.434, 9.649], [8.307, 6.558, 8.046], [2.994, 7.885, 5.768], [3.99, 8.181, 9.742], [2.821, 0.69, 9.979], [4.136, 3.685, 11.963], [8.932, 0.849, 6.585], [2.302, 8.582, 11.681], [9.318, 9.075, 5.267], [3.603, 5.219, 6.846], [0.397, 2.699, 6.837], [4.455, 2.186, 7.232], [5.073, 0.924, 6.395], [4.628, 4.094, 10.454], [0.568, 5.172, 11.178], [5.297, 2.321, 8.631], [10.45, 8.149, 7.375], [1.056, 3.74, 7.946], [4.58, 10.175, 11.596], [9.045, 8.014, 8.204], [8.076, 9.159, 7.626], [2.386, 5.03, 24.812], [5.891, 9.213, 21.162], [9.382, 5.03, 24.809], [9.253, 8.001, 19.402], [1.82, 7.299, 17.622], [4.202, 5.437, 20.732], [2.188, 6.441, 20.639], [7.637, 0.071, 20.748], [9.375, 2.221, 24.868], [2.381, -0.22, 24.818], [0.633, 1.072, 24.446], [0.637, -0.182, 22.863], [9.348, 2.631, 19.582], [9.389, 8.909, 23.349], [9.387, -0.218, 24.82], [0.632, 2.545, 23.06], [4.134, 6.32, 24.444], [7.899, 1.388, 12.665], [7.569, 6.77, 19.219], [5.884, 7.47, 24.872], [7.642, 5.356, 20.688], [5.88, -0.22, 24.805], [2.529, 8.088, 19.448], [7.642, -0.187, 22.862], [2.385, 3.658, 23.341], [9.365, 3.913, 21.239], [2.472, 3.909, 21.086], [2.299, 1.171, 20.996], [5.987, 2.632, 19.53], [7.69, 9.265, 19.214], [9.379, 3.656, 23.343], [7.62, 5.066, 22.862], [0.639, 5.177, 20.804], [4.122, 0.192, 20.755], [0.524, 3.935, 19.263], [5.877, 3.66, 23.345], [2.386, 2.222, 24.869], [9.582, 6.426, 20.645], [2.384, 7.472, 24.87], [1.002, 3.702, 15.064], [2.394, 9.164, 21.214], [5.913, 1.233, 21.004], [7.638, 7.791, 23.06], [9.403, 1.2, 21.028], [5.879, 5.028, 24.823], [9.351, 9.147, 21.192], [4.122, -0.189, 22.857], [4.183, 6.868, 19.28], [5.885, 8.902, 23.341], [5.877, 2.22, 24.869], [5.902, 6.479, 21.026], [4.135, 7.787, 23.052], [0.62, 9.018, 19.313], [4.129, 1.071, 24.438], [2.199, 2.582, 19.499], [4.131, 2.534, 23.044], [5.824, 3.941, 21.143], [7.633, 6.32, 24.446], [0.637, 7.791, 23.05], [0.638, 5.068, 22.857], [7.627, 2.54, 23.05], [0.604, -0.01, 20.736], [0.637, 6.324, 24.44], [2.386, 8.908, 23.343], [4.138, 5.064, 22.861], [5.91, 7.996, 19.462], [4.071, 9.395, 19.237], [4.298, 5.166, 16.913], [7.63, 1.074, 24.44], [9.389, 7.47, 24.872], [4.098, 1.762, 19.326], [7.683, 3.953, 19.285], [5.944, 2.579, 17.19], [5.968, 9.181, 16.531], [2.085, 1.746, 15.691], [3.9, 4.442, 17.82], [0.58, 1.393, 19.146], [5.768, 8.071, 17.368], [6.109, -0.212, 17.029], [0.636, 7.068, 15.75], [9.249, 1.368, 16.608], [6.473, 5.362, 14.956], [4.627, 4.339, 18.968], [2.839, 3.744, 17.803], [5.523, 1.87, 15.024], [0.695, 7.19, 17.033], [9.206, 0.36, 16.061], [1.556, 2.731, 15.367], [5.938, 8.823, 15.308], [5.734, 2.166, 16.111], [10.089, 7.162, 17.668], [5.121, 6.794, 15.64], [6.595, 0.384, 11.414], [9.309, 2.41, 17.15], [7.661, 1.473, 19.22]]}, "run_times": ["melt and quench of 2 cells with the learned potential PET-MAD, 64 runs (167 atoms): 2,391 to 5,762 s each on 4 vCPUs (AMD EPYC, Intel Xeon).", "r²SCAN relaxation, 122 runs (167 atoms): 195 to 1,183 s each on 16 vCPUs (AMD EPYC, Intel Xeon).", "HSE06 single point, 4 runs (167 atoms): 502 to 599 s each on 16 vCPUs (AMD EPYC).", "r²SCAN relaxation (167 atoms): 534 s on 16 vCPUs (AMD EPYC)."]}